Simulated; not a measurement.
{"material": "amorphous Ge₃₂Sb₃₀Se₁₉Te₁₉", "family": "selector and phase-change alloys", "design": {"base": "Ge", "second": "Se", "second_percent": 19, "third": "Te", "third_percent": 19, "fourth": "Sb", "fourth_percent": 30}, "nominal_atomic_percent": {"Ge": 32.0, "Sb": 30.0, "Se": 19.0, "Te": 19.0}, "method": "One cell of this glass, which learned potentials quenched from the melt and DFT then relaxed. One cell's values scatter about the glass's. The melts were cooled under a load, which was chosen to bring six trial glasses near their measured densities. So fast a quench leaves more disorder than a real glass has, and the composition may really crystallise or unmix. VASP then calculated the cells in r²SCAN+rVV10 at one k-point, without spin. A cell counts as relaxed if no force is over 0.15 eV/Å. A learned potential proposes how the ions follow a strain or a field, and directions in which it slides are pinned. That can leave one cell's modulus a fifth too high. The moduli are Voigt's averages, an upper bound. Neighbours are counted within 0.4 Å of the sum of their covalent radii but not across four-membered rings, and their means are over the atoms. The mean bond length averages each kind of bond's median. The formation energy is from the elements' crystals and molecules, whose runs had their own cutoff and k-meshes, with no correction. The electrons' responses are plain r²SCAN's. The spectrum is of independent electrons on a finer mesh, with the empty bands raised by HSE06's shift. Tauc's line is fitted where α is 100,000 to 400,000 per cm. The index is at 1550 nm, from that spectrum alone. The index leaves out the defects' absorption, below the Tauc gap or under 0.25 eV in r²SCAN. A nearly gapless cell's index can be a fifth from the others'.", "check_against_measurements": {"summary": "Against measurements on chalcogenide films and glasses, this method's mean error, and its root-mean-square error in a change, were: density 3% low and 4% (32 cases, and 1 with no value); Young's modulus 14% low and 20% (32 cases); index 7% high and 11% (18 cases); dielectric constant κ 4% high and 24% (8 cases, and 2 with no value); Tauc gap 22% low and 29% (27 cases). Over amorphous materials of all sorts, they were 1% high and 2% for 50 bond lengths, and 1% high and 13% for 53 coordination numbers. Between like materials the Tauc gap did no better than predicting no change. There were too few cases to judge dielectric constant κ. No formation energy or thermal conductivity was compared.", "properties": {"density": {"bar": "met", "least_change_taken_as_resolved": "10%"}, "Young's modulus": {"bar": "missed, with an error in a change of 20%, against a bar of 13% and 44% for predicting no change", "least_change_taken_as_resolved": "22%"}, "refractive index": {"bar": "missed, with an error in a change of 11%, against a bar of 3.5% and 22% for predicting no change", "least_change_taken_as_resolved": "13%"}, "mean bond length": {"bar": "missed, with an error in a change of 2.7% among films, against a bar of 2% and 22% for predicting no change", "least_change_taken_as_resolved": "4%"}, "mean coordination number": {"bar": "missed, with an error in a change of 13% (15% among films), against a bar of 10% and 69% for predicting no change", "least_change_taken_as_resolved": "17%"}}, "failed": {"Tauc gap, between like materials": "an error in a change of 29%, against a bar of 9% and 24% for predicting no change"}}, "atoms_in_the_cell": {"Ge": 32, "Sb": 30, "Se": 19, "Te": 19}, "density_g_per_cm3": 5.366, "youngs_modulus_gpa": 25.565, "mean_coordination": 2.96, "mean_bond_length_angstrom": 2.65, "formation_energy_ev_per_atom": 0.02, "refractive_index": 4.498, "tauc_gap_ev": 0.443, "bulk_modulus_gpa": 21.023, "shear_modulus_gpa": 9.853, "hse06_gap_between_levels_at_gamma_ev": 0.513, "failures": ["It gave no response to a field. Its gap in r²SCAN is under 0.25 eV, which is too narrow for a finite field."], "structure_from_the_learned_potential": {"cubic_cell_side_angstrom": 14.394, "positions_angstrom": {"Ge": [[5.633, 12.551, 13.822], [10.148, 13.961, 5.456], [5.683, 8.07, 11.073], [2.193, 2.423, 0.744], [9.999, 13.261, 7.76], [11.865, 1.281, 5.271], [9.575, 8.616, 2.389], [7.688, 2.373, 6.259], [0.685, 2.056, 2.706], [2.211, 1.81, 12.7], [1.221, 3.574, 11.279], [7.961, 12.016, 8.379], [11.766, 3.318, 6.657], [7.227, 13.056, 10.475], [8.343, 0.839, 10.192], [8.347, 6.54, 8.79], [0.884, 14.138, 12.609], [11.596, 13.408, 2.282], [0.321, 5.668, 8.485], [8.431, 4.71, 11.935], [2.941, 3.456, 9.288], [3.092, 11.223, 4.35], [13.669, 3.35, 8.305], [4.422, 10.561, 12.79], [6.74, 13.068, 4.387], [8.153, 0.656, 4.565], [4.618, 1.585, 12.036], [11.555, 1.421, 2.86], [9.473, 4.044, 6.047], [13.954, 0.111, 5.62], [0.744, 1.86, 6.887], [1.462, 12.87, 0.341]], "Sb": [[4.511, 13.007, 2.875], [8.733, 9.415, 8.853], [13.504, 11.849, 5.913], [5.353, 3.695, 10.49], [11.039, 11.773, 4.263], [12.028, 11.54, 8.343], [7.587, 8.854, 5.115], [2.965, 1.061, 8.035], [13.183, 13.907, 9.49], [8.987, 1.986, 2.381], [6.063, 9.146, 7.611], [6.277, 4.406, 14.331], [14.115, 9.15, 9.604], [12.692, 0.302, 13.221], [8.201, 11.13, 3.119], [1.913, 8.831, 1.46], [3.892, 1.571, 5.32], [0.025, 8.816, 5.464], [2.464, 9.134, 7.029], [6.314, 1.491, 14.119], [12.224, 5.894, 11.298], [1.558, 3.469, 4.886], [0.385, 5.779, 12.684], [5.651, 6.518, 8.881], [8.151, 6.562, 1.328], [13.271, 6.482, 2.343], [1.585, 7.08, 10.455], [4.707, 4.519, 2.393], [12.978, 7.372, 7.507], [7.759, 8.904, 14.039]], "Se": [[5.757, 11.024, 1.605], [1.119, 10.795, 3.016], [9.552, 4.321, 3.686], [13.495, 2.564, 10.587], [9.467, 4.612, 9.66], [4.704, 8.179, 13.279], [4.247, 1.634, 1.654], [13.931, 8.358, 0.559], [1.043, 13.057, 10.467], [10.271, 1.036, 8.805], [4.812, 10.219, 10.403], [8.509, 6.18, 6.401], [9.687, 9.788, 6.404], [1.049, 7.023, 3.778], [0.618, 14.167, 3.474], [3.94, 9.02, 4.856], [8.044, 7.971, 11.643], [13.045, 2.73, 1.591], [11.66, 13.16, 11.423]], "Te": [[6.539, 1.644, 8.463], [11.526, 7.996, 3.993], [5.799, 7.208, 2.717], [11.976, 8.703, 11.348], [2.641, 5.27, 7.323], [2.166, 5.064, 1.152], [8.881, 2.011, 12.425], [1.806, 10.542, 13.35], [2.258, 11.976, 6.784], [13.229, 4.892, 5.216], [5.943, 12.515, 6.788], [13.105, 12.334, 0.381], [10.636, 5.238, 13.504], [10.542, 9.435, 0.125], [4.695, 13.613, 10.833], [9.202, 13.381, 1.248], [4.106, 4.985, 12.673], [8.021, 11.998, 12.651], [5.64, 3.763, 5.528]]}}, "structure_relaxed_by_dft": {"cubic_cell_side_angstrom": 14.525, "positions_angstrom": {"Ge": [[5.43, 12.725, 13.924], [10.277, 14.051, 5.554], [5.781, 8.25, 11.148], [2.13, 2.465, 0.717], [10.155, 13.378, 7.865], [11.945, 1.26, 5.263], [9.771, 8.63, 2.245], [7.756, 2.281, 6.168], [0.672, 2.053, 2.729], [2.091, 1.868, 12.76], [1.084, 3.628, 11.295], [8.051, 12.226, 8.534], [11.804, 3.361, 6.558], [7.285, 13.399, 10.57], [8.45, 1.012, 10.229], [8.714, 6.624, 9.038], [0.883, 14.251, 12.8], [11.78, 13.46, 2.342], [0.223, 5.7, 8.5], [8.617, 4.736, 11.979], [2.848, 3.644, 9.341], [3.137, 11.274, 4.497], [13.653, 3.419, 8.282], [4.368, 10.672, 12.846], [6.883, 13.016, 4.474], [8.277, 0.517, 4.56], [4.494, 1.577, 12.068], [11.63, 1.355, 2.849], [9.528, 3.957, 5.798], [14.086, 0.18, 5.665], [0.653, 1.983, 6.914], [1.602, 12.959, 0.395]], "Sb": [[4.608, 13.053, 3.078], [8.938, 9.7, 8.923], [13.884, 12.044, 6.067], [5.177, 3.793, 10.689], [11.255, 11.858, 4.409], [12.244, 11.661, 8.407], [8.03, 8.222, 5.422], [2.851, 1.208, 8.126], [13.33, 14.002, 9.661], [9.045, 1.934, 2.373], [6.346, 9.082, 7.675], [6.219, 4.494, 14.317], [14.314, 9.189, 9.635], [12.785, 0.29, 13.354], [8.626, 11.26, 3.211], [1.946, 8.948, 1.601], [3.784, 1.466, 5.388], [14.471, 8.859, 5.555], [2.388, 8.983, 7.155], [6.175, 1.549, 14.195], [12.315, 6.238, 11.46], [1.61, 3.46, 4.89], [0.366, 5.822, 12.77], [5.94, 6.563, 9.047], [8.186, 6.695, 1.171], [13.563, 6.443, 2.341], [1.559, 7.042, 10.493], [4.854, 4.524, 2.36], [12.991, 7.469, 7.632], [7.783, 9.163, 14.165]], "Se": [[5.735, 11.278, 1.486], [1.173, 10.949, 3.107], [9.502, 4.342, 3.455], [13.444, 2.735, 10.614], [9.796, 4.607, 9.794], [4.874, 8.321, 13.4], [4.138, 1.495, 1.534], [14.071, 8.515, 0.747], [0.95, 12.999, 10.743], [10.422, 1.037, 8.858], [4.68, 10.282, 10.457], [8.259, 5.863, 6.645], [9.978, 9.626, 6.48], [1.109, 7.131, 3.868], [0.572, 14.301, 3.502], [3.976, 9.086, 5.021], [8.14, 8.323, 11.717], [13.131, 2.669, 1.582], [11.725, 13.287, 11.565]], "Te": [[6.791, 2.149, 8.555], [11.51, 7.635, 3.912], [5.841, 7.188, 2.726], [12.422, 9.07, 11.716], [2.608, 5.519, 7.347], [2.282, 5.11, 1.227], [8.908, 2.053, 12.548], [1.771, 10.592, 13.545], [2.288, 12.047, 6.941], [13.341, 4.996, 5.244], [6.049, 12.801, 6.905], [13.319, 12.475, 0.431], [10.738, 5.475, 13.639], [10.64, 9.522, 14.492], [4.708, 13.861, 10.647], [9.37, 13.179, 1.271], [3.86, 5.038, 12.827], [7.882, 12.305, 12.809], [5.592, 3.632, 5.58]]}}, "run_times": ["melt and quench on a learned NEP in LAMMPS, and an anneal on PET-MAD-S 1.6, 6 runs (100 atoms): 1,078 to 1,166 s each on 4 vCPUs (AMD EPYC).", "r²SCAN+rVV10 relaxation in VASP, 6 runs (100 atoms): 476 to 1,436 s each on 16 vCPUs (AMD EPYC, Intel Xeon).", "r²SCAN response to a field in VASP (100 atoms): 3,689 s on 16 vCPUs (AMD EPYC).", "r²SCAN+rVV10 force constants in VASP (100 atoms): 466 s on 16 vCPUs (Intel Xeon).", "r²SCAN+rVV10 elastic constants in VASP, 6 runs (100 atoms): 625 to 1,581 s each on 16 vCPUs (AMD EPYC, Intel Xeon).", "HSE06 levels in VASP, 4 runs (100 atoms): 151 to 198 s each on 16 vCPUs (AMD EPYC, Intel Xeon).", "r²SCAN optical spectrum in VASP, 4 runs (100 atoms): 442 to 545 s each on 16 vCPUs (AMD EPYC, Intel Xeon).", "r²SCAN response to a field in VASP, with no result, 3 runs: 76 to 94 s each on 16 vCPUs (AMD EPYC, Intel Xeon)."]}